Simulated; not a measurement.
{"film": "amorphous Ga₂O₃", "defect": "an oxygen vacancy", "method": "Plane-wave PAW DFT in VASP 6.6.1, with the potentials In_d, Ga_d_GW, Zn, O and H, at 450 eV, in a periodic amorphous cell of about 72 metal atoms, made self-consistent at the one k-point (¼, ¼, ¼). Each run begins with a rough one in PBEsol, which in a charged cell gives a BRMIX warning, as it starts from neutral atoms. Every run is a single point at a structure that r²SCAN relaxed in our DFT code, in a cell that a learned potential had quenched. A defect's structure is a minimum from a search about one site. It needn't be the lowest there, nor its charge the stable one. The cell has one defect for about 100 O, and a uniform background cancels any charge. Its O are matched to the perfect film's by the least movement, which also names any vacant site, and a distance from the defect is from the nearest of that site and its H. r²SCAN and LAK are meta-GGAs, and HSE06 is a screened hybrid. A quadrupole coupling, as NMR sees it, is C_Q = eQV_zz/h, where V_zz is the largest principal value in size of the electric field gradient at the nucleus, with the atoms at rest and no spin. η is that tensor's asymmetry, from 0 to 1, and near 1 the sign of C_Q means little. Q is 2.85783 for ²H, −25.58 for ¹⁷O, 772 for ¹¹⁵In, 107 for ⁷¹Ga and 122 for ⁶⁷Zn, in mb (Pyykkö, Mol. Phys. 116, 1328, 2018), the last good to 8%. The cores are frozen, so their polarisation is left out. The atoms described are any H, any hydroxyl's O, the nearest metal to any H on metal and, where electrons are trapped, the nearby metal or pair of metals whose spheres gain most s electrons in r²SCAN. Beside an H, those must also match the metals that hold the electrons in our DFT code. If that leaves no O or no metal, the most changed one is added, which is that within 4 Å whose 1s level the defect moves most, up or down. In, Ga and Zn count as bonded to O within 2.65, 2.35 and 2.5 Å, and to H within 2.45, 2.2 and 2.25, and H to O within 1.3.", "film's_making": "The film is modelled by 8 cubic, periodic and stoichiometric cells of 180 atoms, with no surface and no hydrogen of their own. A learned potential cooled each from a melt, at 10 K/ps from 1,900 to 700 K, at no pressure. r²SCAN relaxed the cells to zero pressure, though a cube keeps a shear stress of about 1 GPa, and aged them: it put a vacancy (neutral, and +2) or a proton at each O, or a hydride beside each metal atom, relaxed, undid that and relaxed again, and kept any form that was over 0.04 eV lower with no O–O or metal–metal bond. A wider search can still find lower ones. A sputtered or ALD film isn't made so, and its structure may differ.", "known_errors": "Against PySCF's r²SCAN with all electrons in 11 small molecules, the gradients at In, Ga and Zn were on average 10 to 12% too small with the usual potentials, and 2 to 4% with semicore ones, which free the next s and p shells. With either they were about 4% too small at O, and 3% too large at H. In four cells of amorphous InGaZnO₄, semicore potentials raised In's by 10%, Ga's by 9% and Zn's by 4%. No value here is corrected for that. In five defects' cells with the usual potentials, a cutoff of 600 eV or four k-points moved an element's in r²SCAN by under 1% on average. No larger cell was tried, and no second code has repeated a film.", "lab_check": "Against seven measured couplings of Zn, Ga and O in crystalline oxides and hydroxides, r²SCAN's median miss was 20%, which misses our bar of 15%, LAK's 20% and HSE06's 18%. r²SCAN's were 20 to 26% too small at three Ga, 43% at the one Zn, and up to 17% too large at three O. With semicore potentials, which we tried afterwards, its median miss was 18%. We found none at In or H, or in a film.", "series": "Quadrupole couplings: oxygen vacancies in amorphous Ga₂O₃", "cell": {"name": "cell 1, site 107", "atoms_with_no_defect": "Ga72 O108", "side_Å": 12.95, "film's_density_g/cm³": 5.26}, "charge": "+2", "metals_about_the_vacant_site_in_the_perfect_film": "Ga2", "atoms_within_4_Å_of_the_defect_or_described_below,_by_their_numbers_in_this_cell,_xyz_in_Å": "the vacant site: 0.00 0.00 0.00; O 76: -1.08 -0.80 1.45; Ga 59: 0.60 -0.66 2.28; O 155: 1.73 0.62 1.67; Ga 9: -2.33 0.61 1.30; Ga 44: 1.04 -2.77 -0.12; O 174: 1.30 -2.05 -1.72; O 83: 1.64 -2.02 1.48; O 142: -0.78 -3.08 0.16; O 84: -2.63 1.83 0.00; Ga 41: 3.20 0.04 0.65; O 100: -1.76 -1.72 -2.19; O 103: 3.24 -0.26 -1.10; O 157: 0.28 -0.11 -3.45; Ga 22: -0.07 -1.82 -2.95; O 96: 2.04 2.50 -1.39; Ga 15: -2.00 -2.50 1.73; O 78: -0.68 3.23 1.59; O 99: -1.90 1.11 3.03; Ga 38: -2.32 -2.86 -0.91; O 141: -3.30 -2.02 0.45", "nuclei": [{"nucleus": "¹⁷O of atom 76", "is": "the most changed O within 4 Å", "neighbours_(and_how_many_O_each_metal_has)": "Ga at 1.88 Å (4 O), Ga at 1.89 Å (4 O), Ga at 1.95 Å (5 O)", "from_the_defect_Å": 1.97, "in_the_perfect_film": "Ga at 1.83 Å (5 O), Ga at 1.83 Å (5 O), Ga at 1.95 Å (5 O)", "moved_from_there_Å": 1.45, "in_the_perfect_film_in_r²SCAN": {"C_Q_MHz": -4.71, "η": 0.87}, "C_Q_MHz": {"r²SCAN": 6.24, "LAK": 5.98, "HSE06": 6.31}, "η": {"r²SCAN": 0.42, "LAK": 0.41, "HSE06": 0.43}}, {"nucleus": "⁷¹Ga of atom 59", "is": "the most changed metal within 4 Å", "neighbours": "O at 1.81, 1.85, 1.88 and 1.89 Å; nearest metal Ga at 3.00 Å", "from_the_defect_Å": 2.45, "in_the_perfect_film": "O at 1.81, 1.83, 1.86, 2.07 and 2.11 Å; nearest metal Ga at 2.79 Å", "moved_from_there_Å": 1.06, "in_the_perfect_film_in_r²SCAN": {"C_Q_MHz": 21.7, "η": 0.19}, "C_Q_MHz": {"r²SCAN": -20.9, "LAK": -20.8, "HSE06": -21.6}, "η": {"r²SCAN": 0.45, "LAK": 0.46, "HSE06": 0.45}}], "other_atoms_within_4_Å": {"columns": "the atom (and its neighbours), its distance from the defect in Å, C_Q in MHz in the perfect film in r²SCAN, the same here in r²SCAN, LAK and HSE06, and η here in r²SCAN", "rows": ["O 155 (Ga3) 2.48 4.87 4.86 4.43 5.09 0.32", "Ga 9 (4 O) 2.73 30.0 -28.0 -27.9 -28.9 0.88", "Ga 44 (4 O) 2.96 -12.4 -22.8 -22.8 -23.8 0.47", "O 174 (Ga3) 2.98 5.51 6.13 5.65 6.35 0.42", "O 83 (Ga3, was Ga4) 3.00 -4.05 3.93 3.74 4.05 0.36", "O 142 (Ga4) 3.18 3.06 -3.36 -3.18 -3.49 0.82", "O 84 (Ga3) 3.20 5.48 4.59 4.31 4.67 0.55", "Ga 41 (4 O, was 5 O) 3.27 -23.9 -21.0 -21.1 -21.9 0.95", "O 100 (Ga3) 3.29 6.06 5.79 5.37 5.99 0.26", "O 103 (Ga3) 3.43 5.69 6.17 5.75 6.35 0.53", "O 157 (Ga3) 3.46 4.95 4.52 4.18 4.70 0.52", "Ga 22 (4 O) 3.47 -13.9 -12.7 -12.7 -13.1 0.51", "O 96 (Ga3) 3.52 5.77 5.75 5.33 5.95 0.34", "Ga 15 (5 O) 3.63 -17.9 -18.6 -18.6 -19.2 0.98", "O 78 (Ga3, was Ga4) 3.66 -4.39 5.18 4.86 5.32 0.32", "O 99 (Ga3) 3.75 5.38 4.89 4.61 5.05 0.47", "Ga 38 (4 O) 3.79 19.4 19.8 19.8 20.4 0.84", "O 141 (Ga3) 3.89 5.33 5.08 4.72 5.32 0.67"]}, "run_times": ["r²SCAN ground state, with core levels and field gradients, in VASP, 2 runs (179 to 180 atoms): 492 to 863 s each on 16 vCPUs (AMD EPYC).", "LAK ground state, with core levels and field gradients, in VASP (179 atoms): 473 s on 16 vCPUs (AMD EPYC).", "HSE06 ground state, with core levels and field gradients, in VASP (179 atoms): 4,574 s on 16 vCPUs (Intel Xeon)."]}